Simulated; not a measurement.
{"formula": "Er3Al5O12", "space_group": "Ia-3d", "property": "sound speeds, the Debye temperature, and rough estimates of the thermal conductivity", "method": {"name": "Christoffel's equation for sound, starting from the crystal as relaxed in r²SCAN+D3", "program": "dft", "run_in": "r²SCAN+D3", "by_quantity": ["Debye temperature, longitudinal speed of sound, transverse speed of sound: r²SCAN+D3, from the elastic constants"], "in_general": "The elastic constants, from strained cells in the ground state's own method, give the speeds and the Debye temperature. Cahill's model gives the conductivity of a glass, and Slack's formula a rough one for the crystal, with no scattering calculated and the anharmonicity guessed from Poisson's ratio. In our test on 51 measured crystals, with r²SCAN's elastic constants, Slack's was typically off by a factor of 2.6, either way. The ground state's own program gives the stresses. Our own scripts fit the elastic constants to them, and apply the published formulas.", "caveats": ["Our PAW files hold the 4f electrons of Er in the core, as those of a trivalent ion, so its 4f moments and levels are left out unless a method treats that shell by name."]}, "values": {"longitudinal_sound_speed_of_a_polycrystal_in_km/s": 7.39, "shear_sound_speed_of_a_polycrystal_in_km/s": 4.26, "Debye_mean_of_the_sound_speeds_in_km/s": 4.73, "highest_sound_speed_in_any_direction_in_km/s": 7.41, "lowest_sound_speed_in_any_direction_in_km/s": 4.22, "acoustic_impedance_of_a_polycrystal_in_MRayl": 48.3, "Debye_temperature_from_the_elastic_constants_in_K": 643, "least_lattice_thermal_conductivity_at_300_K_by_Cahill's_model_in_W/(m_K)": 1.42, "lattice_thermal_conductivity_at_300_K_by_Slack's_formula_in_W/(m_K)": 6.2}, "structure": {"cell": {"a": 11.899}, "sites": [["Er", "24c", 0.125, 0, 0.25], ["Al", "16a", 0, 0, 0], ["Al", "24d", 0.375, 0, 0.25], ["O", "96h", 0.0301, 0.052, 0.6492]], "relaxed_in": "r²SCAN+D3", "starting_structure": "a measured one from the Crystallography Open Database"}, "notes_on_the_results": {"notes": ["Sound, from the elastic constants by the DFT code's r²SCAN+D3: in a polycrystal 7.39 km/s lengthwise and 4.26 in shear, from a bulk modulus of 198 GPa, a shear modulus of 119 GPa and a density of 6.53 g/cm³. Its acoustic impedance is 48.3 MRayl.", "The three waves' speeds in km/s are 7.36, 4.29 and 4.29 along a. Over all directions they range from 4.22 to 7.41.", "Debye temperature: 643 K, from a mean speed of 4.73 km/s, which is over the single crystal's directions and weights the slowest waves most.", "Cahill's model gives 1.42 W/(m K) at 300 K for the conductivity that its lattice would have as a glass, which is roughly the least that it could have.", "Slack's formula gives 6.2 W/(m K) at 300 K, for 80 atoms in the primitive cell and a Grüneisen parameter of 1.50, which is only guessed from Poisson's ratio, 0.25. No scattering of phonons was calculated."]}, "run_times": {"this_calculation": ["r²SCAN+D3 relaxation in a fixed cell for the elastic constants, 2 runs (80 atoms, 3×3×3 k-mesh, 5 steps): 44 to 48 s each on 16 vCPUs."]}}